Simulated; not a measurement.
{"formula": "LiFe(PO4)(OH)", "space_group": "P-1", "property": "infrared spectrum", "method": {"name": "r²SCAN+U (U = 2.5 eV on Fe), from the harmonic vibrations at Γ and the Born charges, with those charges from Berry phases, and with the electronic permittivity in HSE06", "program": "dft", "known_error": "In our tests of r²SCAN on 200 measured infrared and Raman lines of 41 crystals, half of the frequencies were within 1.6% and nine in ten within 7%, soft ones worst, but no intensity was compared with a measurement; none of those tests was on a magnet."}, "notes": ["In our tests HSE06's electronic permittivity was 5% below the measured one in MnO, and 7 to 25% below PBEsol+U's in four oxides.", "By symmetry, the optical modes are 24Ag, seen in Raman spectra alone; and 27Au, seen in infrared spectra alone.", "Only a few kinds of bond are examined in naming a mode's motion, so it may also stretch others.", "The lines are at their harmonic, transverse frequencies. Stability away from Γ wasn't calculated. Intensities are areas, averaged over directions and for a mole of the formula as it's written. A relative one has the largest as 100, and is null where symmetry forbids the line. Only the main shares of the kinetic energy are given.", "Harmonic stretches of bonds to H lie several per cent above the real ones.", "The remaining notes are on the crystal's structure and ground state.", "In our tests on oxides, the gap in r²SCAN with a U missed measured ones by 0.5 eV on average, and was about as often too wide as too narrow.", "r²SCAN+U can choose the wrong magnetic order, or give one to a crystal that really has none."], "caution": "Some of these results are doubtful; see the notes after them.", "values": {"infrared_active_lines": 27, "strongest_line_cm-1": 1035, "its_intensity_km_per_mol": 1188, "total_intensity_km_per_mol": 8100, "highest_polar_longitudinal_frequency_cm-1": 3498, "lines": [{"frequency_cm-1": 130, "symmetry": "Ag", "relative_intensity": null, "raman_active": true, "kinetic_energy": "O 90%", "motion": "turns PO₄ groups"}, {"frequency_cm-1": 141, "symmetry": "Au", "relative_intensity": 0, "raman_active": false, "kinetic_energy": "O 59%, Fe 37%"}, {"frequency_cm-1": 154, "symmetry": "Au", "relative_intensity": 1, "raman_active": false, "kinetic_energy": "O 63%, Fe 30%"}, {"frequency_cm-1": 167, "symmetry": "Ag", "relative_intensity": null, "raman_active": true, "kinetic_energy": "O 69%, P 25%", "motion": "shifts PO₄ groups"}, {"frequency_cm-1": 186, "symmetry": "Ag", "relative_intensity": null, "raman_active": true, "kinetic_energy": "O 82%, P 16%"}, {"frequency_cm-1": 193, "symmetry": "Au", "relative_intensity": 1, "raman_active": false, "kinetic_energy": "Fe 48%, Li 34%, O 18%"}, {"frequency_cm-1": 204, "symmetry": "Au", "relative_intensity": 14, "raman_active": false, "kinetic_energy": "Fe 51%, O 36%"}, {"frequency_cm-1": 226, "symmetry": "Au", "relative_intensity": 5, "raman_active": false, "kinetic_energy": "O 54%, Fe 36%"}, {"frequency_cm-1": 243, "symmetry": "Ag", "relative_intensity": null, "raman_active": true, "kinetic_energy": "Li 64%, O 30%"}, {"frequency_cm-1": 247, "symmetry": "Au", "relative_intensity": 19, "raman_active": false, "kinetic_energy": "Fe 61%, O 27%"}, {"frequency_cm-1": 250, "symmetry": "Ag", "relative_intensity": null, "raman_active": true, "kinetic_energy": "O 81%, Li 17%", "motion": "turns PO₄ groups"}, {"frequency_cm-1": 267, "symmetry": "Ag", "relative_intensity": null, "raman_active": true, "kinetic_energy": "O 80%"}, {"frequency_cm-1": 267, "symmetry": "Au", "relative_intensity": 25, "raman_active": false, "kinetic_energy": "Fe 36%, O 35%, Li 25%"}, {"frequency_cm-1": 273, "symmetry": "Au", "relative_intensity": 9, "raman_active": false, "kinetic_energy": "Fe 53%, O 34%"}, {"frequency_cm-1": 284, "symmetry": "Ag", "relative_intensity": null, "raman_active": true, "kinetic_energy": "O 68%, P 19%"}, {"frequency_cm-1": 296, "symmetry": "Au", "relative_intensity": 1, "raman_active": false, "kinetic_energy": "O 67%, Li 19%"}, {"frequency_cm-1": 299, "symmetry": "Ag", "relative_intensity": null, "raman_active": true, "kinetic_energy": "O 68%, Li 18%"}, {"frequency_cm-1": 322, "symmetry": "Au", "relative_intensity": 7, "raman_active": false, "kinetic_energy": "O 63%, Li 19%", "motion": "shifts OH groups"}, {"frequency_cm-1": 336, "symmetry": "Au", "relative_intensity": 20, "raman_active": false, "kinetic_energy": "Fe 41%, O 39%"}, {"frequency_cm-1": 359, "symmetry": "Au", "relative_intensity": 49, "raman_active": false, "kinetic_energy": "Li 50%, O 34%"}, {"frequency_cm-1": 365, "symmetry": "Ag", "relative_intensity": null, "raman_active": true, "kinetic_energy": "O 88%", "motion": "shifts OH groups"}, {"frequency_cm-1": 397, "symmetry": "Ag", "relative_intensity": null, "raman_active": true, "kinetic_energy": "O 54%, Li 43%"}, {"frequency_cm-1": 402, "symmetry": "Au", "relative_intensity": 15, "raman_active": false, "kinetic_energy": "O 83%", "motion": "bends PO₄ groups"}, {"frequency_cm-1": 403, "symmetry": "Ag", "relative_intensity": null, "raman_active": true, "kinetic_energy": "O 66%, Li 33%"}, {"frequency_cm-1": 435, "symmetry": "Au", "relative_intensity": 24, "raman_active": false, "kinetic_energy": "O 54%, Li 30%, Fe 15%"}, {"frequency_cm-1": 450, "symmetry": "Ag", "relative_intensity": null, "raman_active": true, "kinetic_energy": "Li 51%, O 48%"}, {"frequency_cm-1": 454, "symmetry": "Ag", "relative_intensity": null, "raman_active": true, "kinetic_energy": "O 73%, Li 26%", "motion": "bends PO₄ groups"}, {"frequency_cm-1": 471, "symmetry": "Au", "relative_intensity": 7, "raman_active": false, "kinetic_energy": "O 89%", "motion": "bends PO₄ groups"}, {"frequency_cm-1": 479, "symmetry": "Au", "relative_intensity": 13, "raman_active": false, "kinetic_energy": "O 65%, Li 15%"}, {"frequency_cm-1": 485, "symmetry": "Au", "relative_intensity": 19, "raman_active": false, "kinetic_energy": "O 55%, Li 33%", "motion": "stretches Fe–O"}, {"frequency_cm-1": 500, "symmetry": "Ag", "relative_intensity": null, "raman_active": true, "kinetic_energy": "O 87%", "motion": "shifts OH groups"}, {"frequency_cm-1": 557, "symmetry": "Au", "relative_intensity": 9, "raman_active": false, "kinetic_energy": "O 66%, P 26%", "motion": "bends PO₄ groups"}, {"frequency_cm-1": 569, "symmetry": "Ag", "relative_intensity": null, "raman_active": true, "kinetic_energy": "O 77%, P 21%", "motion": "bends PO₄ groups"}, {"frequency_cm-1": 582, "symmetry": "Au", "relative_intensity": 9, "raman_active": false, "kinetic_energy": "O 67%, P 26%", "motion": "bends PO₄ groups"}, {"frequency_cm-1": 593, "symmetry": "Ag", "relative_intensity": null, "raman_active": true, "kinetic_energy": "O 71%, P 25%", "motion": "bends PO₄ groups"}, {"frequency_cm-1": 609, "symmetry": "Au", "relative_intensity": 2, "raman_active": false, "kinetic_energy": "O 65%, P 25%", "motion": "bends PO₄ groups"}, {"frequency_cm-1": 615, "symmetry": "Ag", "relative_intensity": null, "raman_active": true, "kinetic_energy": "O 73%, P 23%", "motion": "bends PO₄ groups"}, {"frequency_cm-1": 801, "symmetry": "Au", "relative_intensity": 23, "raman_active": false, "kinetic_energy": "H 89%", "motion": "turns OH groups"}, {"frequency_cm-1": 804, "symmetry": "Ag", "relative_intensity": null, "raman_active": true, "kinetic_energy": "H 90%", "motion": "turns OH groups"}, {"frequency_cm-1": 962, "symmetry": "Au", "relative_intensity": 65, "raman_active": false, "kinetic_energy": "O 73%, P 22%", "motion": "stretches P–O"}, {"frequency_cm-1": 974, "symmetry": "Ag", "relative_intensity": null, "raman_active": true, "kinetic_energy": "O 76%, P 21%", "motion": "stretches P–O"}, {"frequency_cm-1": 1006, "symmetry": "Au", "relative_intensity": 96, "raman_active": false, "kinetic_energy": "O 69%, P 29%", "motion": "stretches P–O antisymmetrically"}, {"frequency_cm-1": 1010, "symmetry": "Ag", "relative_intensity": null, "raman_active": true, "kinetic_energy": "O 81%, P 19%", "motion": "stretches P–O"}, {"frequency_cm-1": 1015, "symmetry": "Au", "relative_intensity": 57, "raman_active": false, "kinetic_energy": "O 68%, P 25%", "motion": "stretches P–O"}, {"frequency_cm-1": 1022, "symmetry": "Ag", "relative_intensity": null, "raman_active": true, "kinetic_energy": "O 58%, P 40%", "motion": "stretches P–O antisymmetrically"}, {"frequency_cm-1": 1035, "symmetry": "Au", "relative_intensity": 100, "raman_active": false, "kinetic_energy": "O 58%, P 40%", "motion": "stretches P–O antisymmetrically"}, {"frequency_cm-1": 1070, "symmetry": "Au", "relative_intensity": 3, "raman_active": false, "kinetic_energy": "H 83%", "motion": "turns OH groups"}, {"frequency_cm-1": 1075, "symmetry": "Ag", "relative_intensity": null, "raman_active": true, "kinetic_energy": "O 38%, H 35%, P 27%", "motion": "stretches P–O antisymmetrically"}, {"frequency_cm-1": 1118, "symmetry": "Ag", "relative_intensity": null, "raman_active": true, "kinetic_energy": "H 56%, O 30%", "motion": "turns OH groups"}, {"frequency_cm-1": 3469, "symmetry": "Ag", "relative_intensity": null, "raman_active": true, "kinetic_energy": "H 94%", "motion": "stretches O–H"}, {"frequency_cm-1": 3471, "symmetry": "Au", "relative_intensity": 89, "raman_active": false, "kinetic_energy": "H 94%", "motion": "stretches O–H"}]}, "structure": {"cell": {"a": 5.111, "b": 5.358, "c": 7.305, "alpha": 106.32, "beta": 109.22, "gamma": 97.92}, "sites": [["Li", "2i", 0.2532, 0.6068, 0.1747], ["Fe", "1a", 0, 0, 0], ["Fe", "1b", 0, 0, 0.5], ["H", "2i", 0.3574, 0.0675, 0.3451], ["P", "2i", 0.3239, 0.6357, 0.77], ["O", "2i", 0.1131, 0.6543, 0.8815], ["O", "2i", 0.1611, 0.9537, 0.2775], ["O", "2i", 0.2665, 0.7856, 0.6164], ["O", "2i", 0.314, 0.34, 0.665], ["O", "2i", 0.3674, 0.2448, 0.0667]], "relaxed_in": "r²SCAN+U (U = 2.5 eV on Fe)", "starting_structure": "a measured one from the Crystallography Open Database"}, "ground_state": {"method": "r²SCAN+U", "program": "dft", "energy_above_hull_meV_per_atom": 0, "magnetic_order": "antiferromagnetic"}, "notes_on_the_results": {"notes": ["The second strongest line, at 1006 cm⁻¹, is 96% as strong as the strongest, so a small error could make them change places.", "The Born charges, as means over directions and each element's atoms, are 1.11 for Li, 3.81 for Fe, 0.56 for H, 4.01 for P and −1.90 for O. A line's dipole needn't follow from the mean Born charges, since their principal values run from 0.30 to 1.04 for H and from −3.53 to −1.08 for O."]}, "run_times": {"this_property": ["r²SCAN+U finite-difference Γ-point phonons with their ground state (36 atoms, 48 k-points, spin-polarised): 42 min on 16 vCPUs (Intel Xeon).", "r²SCAN+U single point with Berry-phase polarisation, 55 runs (36 atoms, 80 k-points, spin-polarised): 28 to 92 s each on 16 vCPUs (Intel Xeon), summing to 58 min.", "HSE06 single point (36 atoms, 18 k-points, spin-polarised): 55 s on 16 vCPUs (Intel Xeon).", "HSE06 DFPT permittivity and Born charges with their ground state (36 atoms, 18 k-points, further k-points of its own for the field's response, spin-polarised): 8.0 min on 32 vCPUs (Intel Xeon).", "Together these used 31 vCPU-hours."]}}